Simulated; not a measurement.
{"material": "amorphous SiO₂/largely crystalline HfO₂ with an oxide layer of 75% Sn and 25% Na", "family": "dipole layers between amorphous silica and largely crystalline hafnia", "design": {"dopant": "Na", "codopant": "Sn", "share": 75}, "added_cations_1e14_per_cm2": {"Na": 1.81, "Sn": 5.44}, "method": "Learned potentials made this structure. NEP89 quenched the two films, and PET-MAD relaxed them, and then, with every mass set to 25 u, melted the middle of the stack at 5000 K, held it at 3200 K for 4.5 ps, cooled it to 1400 K in 9 ps and then to 100 K, and relaxed it. r²SCAN in our DFT code at 500 eV (PAW, Γ point, dipole correction) then relaxed it for up to 12 steps, towards 0.12 eV/Å. Atoms tagged 0 stayed where the potentials put them, and those tagged 2 moved as one body. The undoped stacks' and crystalline oxides' values were calculated beforehand in our DFT code, with the same PAW files. A threshold shift is the vacuum step of a blank, which is the same stack with a layer of HfO₂, less this stack's.", "check_against_measurements": {"summary": "This method missed its check against measured shifts twice. At first, against the stack with no layer, only three of La, Al, Y, Mg and Sc had the right sign, where four were asked. The blank was brought in after that, and Ti, Ta, Sr and three lanthanides were tried, the last with Y standing in for them in the melt. Differences between layers were then 0.32 V off (root mean square), where 0.25 was allowed and predicting no change gives 0.44. Against the blank, ten of the 11 shifts were too negative, and two of the three measured as positive weren't reproduced. The most negative shift was about twice the largest reported for it, and for the four new elements with negative measured shifts, differences were no better than predicting none. So the check supports a large change's direction, and not its size. Most measured doses are unknown, and two values are inferred from abstracts. The other elements, and the gap, thickness and energy, are unchecked.", "properties": {"threshold shift": {"bar": "missed, with differences between layers 0.32 V off, where 0.25 was allowed and predicting no change gives 0.44, and two of three measured positive shifts not reproduced", "least_change_taken_as_resolved": "0.75 V"}}}, "limits": "There is no silicon channel, gate metal or fixed charge, and the layer was put at the interface by hand. The potentials have no explicit long-range electrostatics. PET-MAD's energies favour large dipoles more than r²SCAN's do, so it probably exaggerates differences between layers. The slab's free faces can set its gap. The melt's height is fixed by an assumed volume for each oxide, which the added thickness mostly repeats.", "zero_of_the_shifts": "The blank only adds HfO₂ to HfO₂, which should shift nothing, yet its vacuum step lies 0.26 ± 0.05 V from that of the stack with no layer, for an unknown cause. So the zero of these shifts is unsure by about that much, and those from the blank were mostly more negative than the measured ones.", "cells": 123, "threshold_shift_V": {"mean": -0.454, "standard_error": 0.077}, "added_thickness_angstrom": {"mean": 2.459, "standard_error": 0.025}, "slab_gap_r2SCAN_plus_HSE06_opening_eV": {"mean": 3.72, "standard_error": 0.051}, "energy_per_cation_from_crystalline_oxide_eV": {"mean": 0.185, "standard_error": 0.034}, "single_cells_shifts_V": [1.05, 0.45, -0.97, -0.33, 0.17, 0.28, -0.11, -1.79, -0.55, -0.8, -1.6, 1.05, -0.9, 2.17, -1.15, -1.16, -1.91, -1.24, 0.09, -0.64, -1.39, -1.1, -0.03, -2.07, 0.34, -1.22, -1.28, -0.83, 0.47, -0.76, 0.25, -0.87, 0.37, 0.21, 0.01, -0.48, -0.95, -0.84, -0.99, -0.8, 0.16, 0.44, -0.22, -0.55, -0.74, 0.29, 0.04, 0.28, 0.49, -0.2, -0.69, -0.42, -0.19, -0.67, -0.63, -1.21, -0.9, 0.11, 0.12, -1.25, -1.24, 0.1, -1.76, 0.18, -0.2, -0.96, 0.19, -1.81, 0.53, -1.27, 0.44, 0.87, -0.84, -0.96, -0.66, -1.5, -0.76, 0.51, -0.2, -0.41, -2.03, 0.66, 0.24, -0.57, 0.54, -2.16, -0.74, 0.14, -1.0, 0.3, 1.19, -0.37, -0.71, -1.4, -0.29, -0.42, -2.01, -0.9, 0.28, -0.08, -0.84, 0.17, -0.59, 0.07, -0.96, -0.83, -2.05, 1.13, -1.98, -1.5, -1.62, -0.02, -0.73, -0.83, -0.37, 1.55, -2.02, -0.42, 1.28, -0.72, 0.11, -0.62, 0.6], "report": "Means over 123 cells, each ± its standard error. Learned potentials melted, quenched and relaxed them, and r²SCAN relaxed their middles further.\nLeft out: 5 because the gap was under 0.2 eV.\nThreshold shift from the blank: −0.45 ± 0.08 V. Single cells scatter by 0.85 V, with quartiles of −0.96, −0.55 and +0.17 V.\nThat is a dipole of −0.17 ± 0.03 D for each added cation, counted positive where the hafnia's side is positive.\nFrom the stack with no layer, the shift would be −0.20 ± 0.08 V. The check against measurements didn't settle which zero is better.\nFormal ionic charges on the same atoms, with no electronic screening, would give −0.94 ± 0.28 V from the blank.\nIn 4 of the cells, HSE06 at fixed atoms moves the shift by −0.00 ± 0.01 V. That isn't included.\nNo measured shift was compared for Na.\nNo measured shift was compared for Sn.\nNa: effective coordination number 4.4, with Na–O bonds of 2.41 Å. Of its oxygens, 56% also bind Si and 43% Hf. Its depths have a standard deviation of 2.2 Å.\nSn: effective coordination number 4.9, with Sn–O bonds of 2.02 Å. Of its oxygens, 37% also bind Si and 57% Hf. Its depths have a standard deviation of 1.9 Å.\nAgainst the stack with no layer, Si–O–Si bridges change by −1.6 ± 0.2 a cell, and oxygens on just one Si by +3.4 ± 0.4. Against the blank, whose HfO₂ itself opens about two bridges, they change by +0.4 ± 0.2 and −0.6 ± 0.4.\nCells with an O–O bond: 2.\nThickness added to the stack with no layer: +2.46 ± 0.02 Å. The melt was held 2.49 Å taller, by an assumed 34.3 Å³ for each added cation with its oxygen, so this thickness mostly repeats an input.\nGap of the whole slab: 3.72 ± 0.05 eV, against 5.09 in the blank. It is r²SCAN's mean of 2.61 eV, plus the 1.11 eV that HSE06 adds in 4 of the cells.\nIn r²SCAN the highest filled state lies 95% on O, with 34% in the two unmelted outer layers. In r²SCAN the lowest empty state lies 58% on O, 33% on Sn, with 2% in the two unmelted outer layers. A state's shares are as our DFT code divides it among the atoms, and another division would give other shares.\nEnergy to take in a cation from Na₂O (space group 225, relaxed in r²SCAN in VASP) and SnO₂ (space group 136, relaxed in r²SCAN in VASP): +0.19 ± 0.03 eV. It includes what the fast quench leaves in the glass.\nr²SCAN's root mean square force on the melted atoms was 0.22 eV/Å before it relaxed them. The largest force left in a cell has a median of 0.10 eV/Å, and is at most 4.43.", "run_times": ["melt and quench of 2 cells with the learned potential PET-MAD, 64 runs (165 atoms): 2,116 to 9,102 s each on 4 vCPUs (AMD EPYC, Intel Xeon).", "r²SCAN relaxation in our DFT code, 128 runs (165 atoms): 138 to 1,027 s each on 16 vCPUs (AMD EPYC, Intel Xeon).", "HSE06 single point in our DFT code, 4 runs (165 atoms): 750 to 912 s each on 16 vCPUs (Intel Xeon)."]}